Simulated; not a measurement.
{"material": "amorphous SiO₂/largely crystalline HfO₂ with an oxide layer of 50% Al and 50% Dy, at 3.6×10¹⁴ cations/cm²", "family": "thinner and thicker dipole layers between amorphous silica and largely crystalline hafnia", "design": {"dopant": "Al", "codopant": "Dy", "share": 50, "cations": 4}, "added_cations_1e14_per_cm2": {"Al": 1.81, "Dy": 1.81}, "method": "Learned potentials made this structure. NEP89 quenched the two films, and PET-MAD relaxed them, and then, with every mass set to 25 u, melted the middle of the stack at 5000 K, held it at 3200 K for 4.5 ps, cooled it to 1400 K in 9 ps and then to 100 K, and relaxed it. r²SCAN in our DFT code at 500 eV (PAW, Γ point, dipole correction) then relaxed it for up to 12 steps, towards 0.12 eV/Å. Atoms tagged 0 stayed where the potentials put them, and those tagged 2 moved as one body. The undoped stacks' and crystalline oxides' values were calculated beforehand in our DFT code, with the same PAW files. A threshold shift is the vacuum step of a blank, which is the same stack with a layer of HfO₂, less this stack's. The learned potential is poor for open 4f shells, so it melted Y in place of Dy, and only the DFT relaxation tells the two apart. There Dy is trivalent, with its 4f electrons held in the core, so their levels are left out of the gap. The blank's layer has as many cations as this one. What HSE06 adds to the blank is taken from a blank with eight. No cell was tested for whether bonds still join the silica to the hafnia.", "check_against_measurements": "At this dose the method failed its check. With La, Al and Y, mean shifts from the blank were 0.165 V off, where predicting no shift gives 0.166, though the three came out in the measured order. From the stack with no layer, which wasn't the check's zero, they were 0.05 V off. The measured values were interpolated or scaled from other doses, and the other elements and quantities are unchecked at this one. Measured with Al alone, in other stacks: +40 mV for each 10¹⁴/cm² (Suarez-Segovia et al., IEEE Electron Device Letters), and +0.12 V for 0.56 nm of its oxide (Zheng et al., IEEE Transactions on Electron Devices, 2022). Measured with Dy alone, in other stacks: about −0.25 V from a 1 nm cap, of which an unknown share reached the interface (Van Elshocht et al., Journal of Vacuum Science and Technology B 27, 209, 2009).", "limits": "There is no silicon channel, gate metal or fixed charge, and the layer was put at the interface by hand. The potentials have no explicit long-range electrostatics. PET-MAD's energies favour large dipoles more than r²SCAN's do, so it probably exaggerates differences between layers. The slab's free faces can set its gap. The melt's height is fixed by an assumed volume for each oxide, which the added thickness mostly repeats.", "note": "This is one small glass. Its step scatters from glass to glass by 0.6 to 1.2 V, depending on the layer, so only the mean of many is a prediction. A state's shares are as our DFT code divides it among the atoms, and another division would give other shares.", "caution": "Some of these results are doubtful; see the notes after them.", "zero_of_the_shifts": "The blank only adds HfO₂ to HfO₂, which should shift nothing, yet its vacuum step lies 0.21 ± 0.05 V from that of the stack with no layer, for an unknown cause. So the zero of these shifts is unsure by about that much, and those from the blank were mostly more negative than the measured ones. This layer's mean shift is negative from the blank and positive from the stack with no layer, so the calculation doesn't show which way it moves a threshold.", "threshold_shift_of_all_cells_V": {"mean": -0.112, "standard_error": 0.088, "cells": 124, "mean_from_the_stack_with_no_layer": 0.103}, "r2SCAN": {"vacuum_step_hafnia_less_silica_eV": -2.142, "slab_gap_eV": 4.064, "highest_filled_state_shares": {"Si": 0.03, "O": 0.95, "Hf": 0.0, "Dy": 0.01, "Al": 0.0}, "lowest_empty_state_shares": {"Si": 0.0, "O": 0.4, "Hf": 0.6, "Dy": 0.0, "Al": 0.0}, "threshold_shift_V": 0.169, "largest_force_left_eV_per_angstrom": 0.044, "dopants": {"Al": {"effective_coordination_number": 4.34, "oxygen_bond_angstrom": 1.798, "share_of_its_oxygens_on_Si": 0.29, "share_of_its_oxygens_on_Hf": 0.57}, "Dy": {"effective_coordination_number": 5.2, "oxygen_bond_angstrom": 2.248, "share_of_its_oxygens_on_Si": 0.25, "share_of_its_oxygens_on_Hf": 0.75}}, "Si_O_Si_bridges": 43, "oxygens_on_one_Si": 10, "O_O_bonds": 0}, "structure_from_the_learned_potentials": {"cell_angstrom": [10.5, 10.5, 28.0], "elements": "Si O O O O O Si Si Si O O Si O O O O Si O Si O O Si Si O O O Si O O Si O O Si Si O Si O Si O O Si Si Si O O O O O Si O O O O O O O O O Si O O O Si O Si O Si O O O Si O Hf Hf Hf O O O O O O O O O O O O Hf Hf Hf O O Hf Hf Hf O Hf Hf O Hf Hf O O O O O Hf O O O Hf Hf O Hf O O O Hf O Hf O O O O O O O O Hf O O O O O O Hf Hf Hf O Hf O O O O Dy O O Dy O O Al Al O O", "tags": "1110001011101001010110000001010001111000110010010101001010110110100101012222112221122111111211222121212111221111211122122111122222122121222111221111111111", "positions_angstrom": [[9.319, 5.262, 11.57], [8.915, 5.141, 10.008], [4.265, 0.09, 9.96], [1.648, 9.165, 5.777], [3.771, 7.743, 5.399], [7.476, 1.032, 6.04], [3.29, 2.997, 13.182], [8.667, 5.42, 8.453], [5.509, 4.862, 13.133], [0.855, 0.503, 12.922], [6.004, 3.812, 12.013], [5.131, 8.196, 6.186], [9.892, 9.117, 11.821], [7.151, 5.95, 8.333], [3.136, 3.356, 7.342], [2.85, 6.068, 11.509], [9.757, 3.975, 6.43], [8.77, 4.153, 12.553], [4.71, 3.02, 7.314], [4.363, 1.876, 12.664], [1.937, 4.375, 9.511], [0.182, 9.459, 6.393], [2.316, 7.725, 6.095], [6.136, 0.165, 8.062], [9.752, 8.157, 6.055], [8.655, 4.036, 7.619], [6.038, 0.501, 6.502], [1.944, 9.707, 10.925], [9.465, 2.635, 5.625], [1.907, 4.791, 11.093], [4.958, 1.707, 6.376], [1.26, 6.576, 5.676], [10.224, 6.617, 6.24], [3.498, 9.366, 10.726], [4.124, 4.274, 13.747], [5.944, 2.158, 12.196], [8.579, 8.495, 14.087], [5.891, 5.716, 7.344], [1.317, 1.88, 8.644], [0.708, 3.971, 7.148], [5.456, 1.109, 9.361], [3.751, 7.058, 12.428], [0.189, 0.71, 8.802], [9.818, 6.382, 7.812], [10.448, 7.692, 16.423], [0.458, 9.828, 7.969], [9.933, 0.17, 5.677], [6.258, 1.434, 10.75], [9.016, 1.282, 6.393], [2.407, 3.486, 11.913], [6.062, 6.858, 6.17], [10.385, 0.591, 10.361], [9.345, 1.273, 8.014], [4.539, 5.926, 8.236], [3.619, 7.941, 9.952], [2.402, 7.455, 7.705], [8.806, 6.734, 12.089], [9.585, 5.311, 5.502], [0.538, 10.234, 11.572], [10.319, 2.612, 14.663], [4.741, 8.423, 7.757], [3.114, 7.202, 13.939], [9.528, 7.946, 12.857], [5.104, 2.772, 8.858], [7.585, 8.417, 15.328], [5.697, 9.625, 5.679], [1.774, 3.389, 8.213], [0.448, 5.232, 11.563], [5.662, 4.224, 6.744], [5.216, 6.341, 12.545], [3.788, 7.325, 8.512], [4.026, 8.692, 12.158], [4.476, 4.48, 22.161], [7.976, 9.732, 22.179], [6.226, 1.816, 21.065], [7.976, 0.7, 20.787], [6.273, 2.299, 18.858], [7.866, 7.223, 16.505], [6.228, 8.438, 22.549], [4.477, 3.227, 20.576], [7.98, 8.482, 20.594], [9.514, 7.331, 18.871], [2.919, 4.527, 18.793], [6.224, 5.627, 22.594], [6.223, 0.381, 22.6], [7.791, 2.063, 16.64], [2.831, 7.314, 18.936], [1.18, 6.784, 15.106], [7.872, 8.704, 18.458], [4.214, 8.367, 15.298], [6.402, 7.456, 18.882], [4.476, 0.7, 20.779], [9.491, 5.978, 17.205], [0.988, 3.92, 18.696], [4.476, 9.734, 22.176], [0.976, 0.701, 20.78], [0.976, 4.481, 22.167], [8.173, 3.071, 18.357], [4.478, 8.48, 20.593], [6.264, 5.793, 16.271], [7.975, 4.48, 22.165], [2.231, 9.828, 18.304], [2.726, 0.384, 22.597], [7.736, 4.717, 17.06], [4.745, 9.893, 16.343], [10.283, 5.169, 15.464], [2.728, 7.07, 21.074], [9.723, 3.188, 22.54], [9.861, 2.015, 18.887], [1.044, 2.936, 17.006], [3.128, 5.925, 17.388], [0.929, 8.247, 18.223], [9.729, 8.44, 22.55], [6.241, 0.809, 16.996], [1.013, 5.875, 17.838], [10.074, 9.804, 18.237], [7.977, 5.955, 20.781], [9.725, 1.818, 21.068], [7.552, 9.664, 16.354], [9.728, 7.071, 21.075], [2.728, 5.629, 22.594], [4.755, 7.148, 16.805], [4.896, 4.694, 17.253], [6.13, 7.858, 14.821], [2.553, 1.993, 18.933], [2.727, 3.188, 22.532], [0.972, 3.228, 20.583], [9.727, 0.383, 22.601], [2.726, 1.817, 21.063], [7.976, 3.228, 20.579], [2.298, 5.094, 15.666], [9.726, 5.628, 22.595], [0.978, 5.953, 20.78], [2.466, 7.835, 16.368], [0.976, 8.479, 20.593], [0.941, 0.81, 17.799], [0.976, 9.735, 22.175], [6.227, 7.071, 21.073], [6.225, 3.186, 22.534], [4.314, 3.031, 18.405], [9.559, 4.565, 18.688], [6.507, 4.938, 14.46], [4.478, 5.953, 20.776], [2.726, 8.441, 22.547], [4.349, 8.964, 18.468], [2.281, 2.556, 14.384], [0.421, 7.456, 13.476], [8.276, 3.18, 14.338], [4.625, 1.913, 16.859], [6.381, 10.133, 18.621], [0.95, 1.28, 14.435], [1.042, 3.737, 15.417], [1.085, 0.4, 15.915], [6.946, 1.773, 13.381]]}, "structure_after_r2SCAN": {"cell_angstrom": [10.5, 10.5, 28.0], "elements": "Si O O O O O Si Si Si O O Si O O O O Si O Si O O Si Si O O O Si O O Si O O Si Si O Si O Si O O Si Si Si O O O O O Si O O O O O O O O O Si O O O Si O Si O Si O O O Si O Hf Hf Hf O O O O O O O O O O O O Hf Hf Hf O O Hf Hf Hf O Hf Hf O Hf Hf O O O O O Hf O O O Hf Hf O Hf O O O Hf O Hf O O O O O O O O Hf O O O O O O Hf Hf Hf O Hf O O O O Dy O O Dy O O Al Al O O", "tags": "1110001011101001010110000001010001111000110010010101001010110110100101012222112221122111111211222121212111221111211122122111122222122121222111221111111111", "positions_angstrom": [[9.444, 5.124, 11.538], [9.001, 5.114, 9.986], [4.337, 0.1, 9.974], [1.648, 9.165, 5.777], [3.771, 7.743, 5.399], [7.476, 1.032, 6.04], [3.488, 2.909, 13.037], [8.667, 5.42, 8.453], [5.695, 4.791, 12.983], [0.876, 0.333, 12.886], [6.189, 3.72, 11.89], [5.131, 8.196, 6.186], [10.03, 8.943, 11.607], [7.151, 5.95, 8.333], [3.136, 3.356, 7.342], [2.957, 6.005, 11.432], [9.757, 3.975, 6.43], [8.882, 3.979, 12.462], [4.71, 3.02, 7.314], [4.555, 1.777, 12.558], [1.97, 4.401, 9.463], [0.182, 9.459, 6.393], [2.316, 7.725, 6.095], [6.136, 0.165, 8.062], [9.752, 8.157, 6.055], [8.655, 4.036, 7.619], [6.038, 0.501, 6.502], [2.049, 9.69, 10.882], [9.465, 2.635, 5.625], [2.026, 4.722, 11.046], [4.958, 1.707, 6.376], [1.26, 6.576, 5.676], [10.224, 6.617, 6.24], [3.603, 9.362, 10.721], [4.315, 4.192, 13.593], [6.139, 2.077, 12.112], [8.866, 8.468, 13.952], [5.891, 5.716, 7.344], [1.317, 1.88, 8.644], [0.708, 3.971, 7.148], [5.509, 1.112, 9.339], [3.93, 6.986, 12.28], [0.189, 0.71, 8.802], [9.818, 6.382, 7.812], [10.748, 7.569, 16.255], [0.458, 9.828, 7.969], [9.933, 0.17, 5.677], [6.426, 1.377, 10.657], [9.016, 1.282, 6.393], [2.61, 3.396, 11.767], [6.062, 6.858, 6.17], [10.428, 0.573, 10.364], [9.345, 1.273, 8.014], [4.539, 5.926, 8.236], [3.696, 7.919, 9.968], [2.402, 7.455, 7.705], [8.972, 6.576, 12.132], [9.585, 5.311, 5.502], [0.61, 10.14, 11.492], [10.512, 2.517, 14.586], [4.741, 8.423, 7.757], [3.368, 7.066, 13.819], [9.756, 7.835, 12.733], [5.104, 2.772, 8.858], [7.868, 8.314, 15.172], [5.697, 9.625, 5.679], [1.774, 3.389, 8.213], [0.571, 5.072, 11.59], [5.662, 4.224, 6.744], [5.392, 6.255, 12.346], [3.788, 7.325, 8.512], [4.172, 8.658, 12.129], [4.812, 4.308, 21.957], [8.312, 9.561, 21.975], [6.562, 1.644, 20.86], [8.312, 0.529, 20.583], [6.596, 2.137, 18.658], [8.187, 7.107, 16.316], [6.564, 8.267, 22.344], [4.813, 3.056, 20.372], [8.316, 8.31, 20.39], [9.836, 7.18, 18.69], [3.234, 4.386, 18.601], [6.56, 5.456, 22.39], [6.559, 0.21, 22.396], [8.109, 1.901, 16.473], [3.156, 7.155, 18.747], [1.467, 6.69, 14.92], [8.2, 8.568, 18.278], [4.495, 8.276, 15.109], [6.751, 7.267, 18.661], [4.812, 0.528, 20.575], [9.797, 5.848, 17.019], [1.301, 3.802, 18.513], [4.812, 9.563, 21.972], [1.312, 0.53, 20.576], [1.312, 4.31, 21.963], [8.498, 2.933, 18.16], [4.814, 8.308, 20.389], [6.562, 5.705, 16.127], [8.31, 4.308, 21.961], [2.564, 9.683, 18.132], [3.062, 0.213, 22.393], [8.054, 4.558, 16.819], [5.048, 9.765, 16.186], [10.574, 5.08, 15.272], [3.064, 6.898, 20.87], [10.058, 3.016, 22.336], [10.18, 1.868, 18.692], [1.359, 2.824, 16.834], [3.428, 5.779, 17.186], [1.259, 8.109, 18.037], [10.065, 8.269, 22.346], [6.547, 0.672, 16.847], [1.321, 5.744, 17.656], [10.4, 9.657, 18.089], [8.313, 5.784, 20.577], [10.061, 1.647, 20.864], [7.846, 9.547, 16.205], [10.064, 6.9, 20.871], [3.064, 5.457, 22.39], [5.035, 7.03, 16.612], [5.218, 4.576, 17.094], [6.419, 7.757, 14.658], [2.894, 1.839, 18.733], [3.063, 3.017, 22.328], [1.307, 3.056, 20.378], [10.063, 0.212, 22.397], [3.062, 1.646, 20.859], [8.312, 3.057, 20.375], [2.571, 4.977, 15.488], [10.062, 5.457, 22.39], [1.314, 5.781, 20.576], [2.763, 7.727, 16.2], [1.312, 8.307, 20.389], [1.271, 0.67, 17.65], [1.312, 9.563, 21.971], [6.563, 6.899, 20.869], [6.561, 3.015, 22.33], [4.637, 2.903, 18.204], [9.865, 4.428, 18.497], [6.69, 4.878, 14.308], [4.813, 5.782, 20.572], [3.062, 8.269, 22.343], [4.664, 8.787, 18.267], [2.456, 2.454, 14.21], [0.69, 7.413, 13.311], [8.455, 3.063, 14.289], [4.96, 1.812, 16.645], [6.68, 9.968, 18.463], [1.114, 1.178, 14.333], [1.29, 3.64, 15.252], [1.364, 0.267, 15.773], [7.118, 1.681, 13.31]]}, "notes_on_the_results": {"known_limit": "Where our DFT code holds a lanthanide's 4f shell in the core, it uses pslibrary's PAW files with an added f projector. That projector was set by agreement with VASP, so a repeat in VASP isn't wholly independent. "}, "run_times": ["melt and quench of 2 cells with the learned potential PET-MAD, 64 runs (154 atoms): 1,965 to 4,939 s each on 4 vCPUs (AMD EPYC, Intel Xeon).", "r²SCAN relaxation in our DFT code, 126 runs (154 atoms): 100 to 594 s each on 16 vCPUs (AMD EPYC, Intel Xeon).", "HSE06 single point in our DFT code, 4 runs (154 atoms): 413 to 609 s each on 16 vCPUs (AMD EPYC)."]}